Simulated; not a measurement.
{"formula": "NbSe2Br2", "space_group": "C2/m", "property": "relaxed structure and formation energy", "method": {"name": "r²SCAN+rVV10", "program": "dft", "known_error": "On layered crystals in our tests, it missed measured formation enthalpies by 0.08 eV per atom and volumes by 1.9% on average. Its competing phases and elements may have used one too. Put on one zero, their energies agreed within 0.13 meV per atom in nine of ten, but about one magnetic run in fifty ended in another state."}, "notes": ["A learned potential took the relaxation's first steps, and DFT finished it. No distortion of lower symmetry was looked for, except any that an order of spins or orbitals brings, so the crystal may be unstable against one.", "The hull is built from a list of measured and predicted phases of these elements, in the same method. Most of those were relaxed by a learned potential and then loosely by DFT, which in a few left the potential's cell as it was.", "In our tests the cohesive energies of 22 transition metals missed by 0.4 eV per atom on average, and a compound carries its elements' errors in proportion.", "A label such as Se1 counts that element's sites, in the structure's order.", "The formation energy is relative to bcc Nb, trigonal Se and solid Br₂."], "caution": "Some of these results are doubtful; see the notes after them.", "values": {"formation_energy_eV_per_atom": -0.901, "energy_above_hull_meV_per_atom": 0, "cohesive_energy_eV_per_atom": 3.93, "band_gap_eV": 1.06, "gap_is_direct": false, "least_direct_gap_eV": 1.11, "density_g_per_cm3": 5.3, "volume_Å3_per_atom": 25.74, "magnetic_order": "none", "dimensions_of_bonding": 2, "is_polar": false, "nearest_neighbours_Å": {"Se–Se": 2.28, "Nb–Se": 2.61, "Nb–Br": 2.76}, "neighbours": {"Nb": "4 Se (2 at 2.61 and 2 at 2.63 Å), 4 Br (2 at 2.76 and 2 at 2.77 Å) and 1 Nb at 2.94 Å", "Se1": "1 Se at 2.28 Å and 2 Nb at 2.63 Å", "Se2": "1 Se at 2.28 Å and 2 Nb at 2.61 Å", "Br": "2 Nb at 2.76 and 2.77 Å (106° apart)"}, "lowest_mixture_of_other_formulas": [{"formula": "Nb3Se5Br7", "space_group": "P2_1/m", "share_of_atoms": 0.789, "formation_energy_eV_per_atom": -0.919, "structure_is_from": "the Materials Project"}, {"formula": "Nb3Se10Br3", "space_group": "P2_1/m", "share_of_atoms": 0.168, "formation_energy_eV_per_atom": -0.738, "structure_is_from": "the Materials Project"}, {"formula": "NbSe3", "space_group": "P2_1/m", "share_of_atoms": 0.042, "formation_energy_eV_per_atom": -0.801, "structure_is_from": "the Materials Project"}], "energy_above_that_mixture_meV_per_atom": -17}, "measured": ["Measured at 293 K: a = 6.662 Å, b = 11.677 Å, c = 7.083 Å and β = 111.82° (European Journal of Solid State and Inorganic Chemistry 25, 77, 1988; COD 4030178). The relaxed volume is 0.6% larger. In the measured cell, the relaxed fractional coordinates put every atom within 0.02 Å of its measured place.", "Measured: volume 25.58 Å³/atom (293 K, diffraction)."], "structure": {"cell": {"a": 6.666, "b": 11.697, "c": 7.106, "beta": 111.7}, "sites": [["Nb", "4g", 0, 0.1256, 0], ["Se", "4i", 0.1447, 0, 0.3309], ["Se", "4i", 0.3488, 0, 0.1341], ["Br", "8j", 0.2216, 0.2083, 0.7681]], "relaxed_in": "r²SCAN+rVV10", "before_relaxation": {"source": "a measured one from the Crystallography Open Database", "space_group": "C2/m", "cell": {"a": 6.662, "b": 11.677, "c": 7.083, "beta": 111.82}, "sites": [["Nb", "4g", 0, 0.1271, 0], ["Se", "4i", 0.1434, 0, 0.3304], ["Se", "4i", 0.3481, 0, 0.1345], ["Br", "8j", 0.2222, 0.208, 0.7676]]}}, "notes_on_the_results": {"notes": ["Through its 4 Se and 4 Br, Nb shares a face with 1 Nb, and edges with 2 Nb.", "The strongest bonds, judged by their lengths, form layers, and the shortest contact between those is Se–Se at 3.59 Å.", "Another structure of this formula, a measured one (COD 4031460) in space group P-1, is level with the crystal, and has nearly the same volume.", "No lower state came from starting with parallel or opposed spins.", "The band gap is indirect, from a point near k = (0.01, 0.74, −0.5) to a point near k = (0.21, 0.54, 0.28). At their nearest, the two edges' k-points lie 0.26 Å⁻¹ apart. The least direct gap lies at a point near k = (0.18, 0.8, 0.29). Here k is in the reciprocal axes of the conventional cell.", "At its size, the gap in r²SCAN+rVV10 is typically 20 to 40% too narrow, by our tests, and can be under half the real one."]}, "run_times": {"relaxation_and_ground_state": ["r²SCAN+rVV10 single point, 3 runs (10 atoms): from 6 s (3×3×3 k-mesh, light settings) to 12 s (3×3×3 k-mesh, spin-polarised, light settings) on 4 vCPUs (AMD EPYC), summing to 29 s.", "r²SCAN+rVV10 relaxation, 2 runs (10 atoms): 6 s (180 k-points, 2 steps) and 9 s (36 k-points, 7 steps) on 16 vCPUs (AMD EPYC).", "r²SCAN+rVV10 single point with band energies, 3 runs (10 atoms, 36 k-points): from 4 s (bands at 60 k-points) to 6 s (bands at 99 k-points) on 16 vCPUs (AMD EPYC), summing to 15 s.", "Together these used 9.9 vCPU-minutes."]}}